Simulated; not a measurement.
{"formula": "PtSiBi", "space_group": "R-3m", "property": "orbital make-up of the electronic states", "method": {"name": "r²SCAN+rVV10, with Löwdin's projections of the states", "program": "our DFT code", "known_error": "In our tests on 61 crystals, our DFT code and VASP agreed within 0.05 eV on a centre and 1 point on a share nine times in ten, but another choice of orbitals often changes a share by 10 to 60% of itself, and typically moves a centre by 0.1 eV, or by 0.3 for an early metal's d and 0.7 for a metal's p."}, "notes": ["Our DFT code projects the states on free atoms' orbitals, made orthogonal by Löwdin's method, and our own script averages over energy, so counts and shares are approximate.", "A shell's centre is the mean energy of the middle 80% of its filled states, over all its element's atoms, and its marks are the means around their 10% and 90% points. Its count includes its share of the bonds, so a formally empty shell has one too.", "Energies are from the Fermi level, and states are counted down to −12 eV, or −17 for Si 3p, Bi 6s and Bi 6p. A shell may have gaps between its marks, so its centre is a mean and needn't be a level. Weight in a distant band can pull a mark far out, and the centre too.", "Densities of states are of both spins, and are converged to about 5%, except beside narrow peaks and in dips. Those at the Fermi level are averaged over about 0.1 eV, so beside a steep edge they take in its tail.", "The rest of the states lies in shells that aren't named, such as most elements' outer s, or in no orbital, as between the atoms. Most metals' empty p shells aren't projected on, so their neighbours' counts and shares take in part of that weight.", "These states are calculated without spin–orbit coupling, which would split Bi 6p and Pt 5d."], "values": {"filled_shells": {"Pt 5d": {"electrons_per_atom": 8.9, "centre_eV": -4.65, "lower_mark_eV": -6.7, "upper_mark_eV": -2.7}, "Si 3p": {"electrons_per_atom": 2.6, "centre_eV": -4.6, "lower_mark_eV": null, "upper_mark_eV": -0.9}, "Bi 6s": {"electrons_per_atom": 1.9, "centre_eV": -10.89, "lower_mark_eV": -12.5, "upper_mark_eV": -4.9}, "Bi 6p": {"electrons_per_atom": 3.1, "centre_eV": -2.96, "lower_mark_eV": -6.7, "upper_mark_eV": -0.6}}, "states_at_the_fermi_level_per_eV_per_atom": 0.31, "mean_states_per_eV_per_atom_in_ranges_from_the_fermi_level": {"−1.5 to 0 eV": 0.44, "−0.3 to 0 eV": 0.36, "0 to 0.3 eV": 0.29, "0 to 1.5 eV": 0.34}, "shares_at_the_fermi_level_percent": {"Bi 6p": 47, "Si 3p": 24, "Pt 5d": 14, "Bi 6s": 2, "the rest": 13}, "states_at_the_fermi_level_per_eV_per_atom_of_its_element": {"Pt 5d": 0.13, "Si 3p": 0.22, "Bi 6s": 0.021, "Bi 6p": 0.44}}, "structure": {"cell": {"a": 4.016, "c": 27.624}, "sites": [["Pt", "6c", 0, 0, 0.1093], ["Si", "6c", 0, 0, 0.1969], ["Bi", "6c", 0, 0, 0.3833]], "relaxed_in": "r²SCAN+rVV10", "starting_structure": "a calculated one from the Alexandria database"}, "ground_state": {"method": "r²SCAN+rVV10", "program": "our DFT code", "energy_above_hull_meV_per_atom": 59, "magnetic_order": "none"}, "notes_on_the_results": {"notes": ["Part of Si 3p lies far down, among the s bands, which pull its lower mark down to −9.0 eV, so that isn't given as a value.", "Within 1.5 eV of the Fermi level the density of states, per eV and atom and averaged over about 0.1 eV, is highest (0.53) at −1.35 eV. Within 1.5 eV of the Fermi level it is lowest (0.27) at +0.55 eV."]}, "run_times": {"this_property": ["Our DFT code, r²SCAN+rVV10 single point with density of states (6 atoms, 10×10×10 k-mesh, 19×19×19 k-mesh for the density of states): 22 s on 16 vCPUs (AMD EPYC)."]}}